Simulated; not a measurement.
{"formula": "NbCoB", "space_group": "P-62m", "property": "Bader charges", "method": {"name": "r²SCAN, with Bader's analysis of the density", "program": "our DFT code", "known_error": "In our tests on over 100 crystals, our DFT code's and VASP's mean charges of an element differed by 0.01 e in the median, and by about 0.3 e at most, in perchlorates, where our DFT code's match a calculation with all the electrons."}, "notes": ["Sites are numbered by element in the order of the structure's list, and are given only where an element's atoms differ by 0.05 e or more.", "A Bader charge is not an oxidation state: in a salt it's usually smaller, and in an alloy it also counts how the atoms share the space.", "Our own script averages the atoms' charges, and gives any maximum of the density on a bond between two like atoms of a non-metal or metalloid to those atoms.", "Electrons between the atoms, as in an electride, count as an atom's unless the density has a maximum there.", "The remaining notes are on the crystal's structure and ground state.", "r²SCAN puts the magnetic metals Cr, Fe and Co too low in energy beside many of their compounds, so one that has been made can seem unstable, most of all where that element is among its competing phases.", "r²SCAN can give a metal moments that are too large, or that the real one lacks, and can choose the wrong order."], "caution": "The crystal's structure or ground state is in some doubt; see the notes after the results.", "structure": {"cell": {"a": 5.972, "c": 3.204}, "sites": [["Nb", "3f", 0.4106, 0, 0], ["Co", "3g", 0.7566, 0, 0.5], ["B", "1a", 0, 0, 0], ["B", "2d", "1/3", "2/3", 0.5]], "relaxed_in": "r²SCAN", "starting_structure": "a guess, made by putting other elements into another crystal's structure, and relaxing or resizing it with learned potentials"}, "values": {"mean_charges_e": {"Nb": 1.37, "Co": -0.23, "B": -1.14}, "charges_of_unlike_sites_e": {"B1": -0.8, "B2": -1.32}, "mean_basin_volumes_Å3": {"Nb": 11.9, "Co": 10.9, "B": 10.1}}, "ground_state": {"method": "r²SCAN", "program": "our DFT code", "energy_above_hull_meV_per_atom": 9, "magnetic_order": "antiferromagnetic"}, "notes_on_the_results": {"notes": ["The remaining notes are on the crystal's structure and ground state.", "Against the structure on which the magnetic orders were first compared, the lowest one's relaxation strains the crystal by up to 1.8%."]}, "run_times": {"this_property": ["Our DFT code, r²SCAN single point with Bader charges (18 atoms, 648 k-points, spin-polarised): 37 s on 16 vCPUs (AMD EPYC)."]}}